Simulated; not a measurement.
{"formula": "Na2S", "space_group": "Fm-3m", "property": "point defect", "of": {"defect": "interstitial S"}, "method": {"name": "HSE06 supercell at one k-point, with the atoms held where r²SCAN left them after a search in PBEsol, and corrected for its size", "program": "VASP 6.6.1, with our DFT code for the band gap and the permittivities, and pydefect 0.10.1 for the correction"}, "notes": ["Each charge's spin was chosen at a k-point that splits degenerate levels, and in PBEsol unless another came close there, so a higher one may be the true one. Only the nearest neighbours are listed, so longer bonds may be left out.", "The remaining notes are on the crystal's structure and ground state.", "The gap in r²SCAN is typically 20 to 30% too narrow, by our tests."], "caution": "Some of these results are doubtful; see the notes after them.", "values": {"host_band_gap_eV": 3.53, "stable_charges": [2, 1, 0, -2], "transition_levels": [{"charges": "+2/+1", "above_valence_band_eV": 0.37, "below_conduction_band_eV": 3.16}, {"charges": "+1/0", "above_valence_band_eV": 0.43, "below_conduction_band_eV": 3.1}, {"charges": "0/-2", "above_valence_band_eV": 2.86, "below_conduction_band_eV": 0.67}]}, "structure": {"cell": {"a": 6.509}, "sites": [["Na", "8c", 0.25, 0.25, 0.25], ["S", "4a", 0, 0, 0]], "relaxed_in": "r²SCAN", "starting_structure": "a measured one from the Crystallography Open Database"}, "ground_state": {"method": "r²SCAN", "program": "our DFT code", "energy_above_hull_meV_per_atom": 0, "magnetic_order": "none"}, "notes_on_the_results": {"notes": ["Charges from +4 to −2 were calculated, in a supercell of 48 atoms whose images lie 11.3 Å apart. There, at one mean-value k-point, away from Γ, VASP relaxed 23 defect structures with PBEsol, and then, with r²SCAN, the best at each charge that the defect held. A relaxation stops, often at its first step in the second functional, once it is predicted to gain under 4 meV more in the first or 8 meV in the second, and that gain is counted. One that runs out of steps may have up to 50 meV left. The size correction (after Kumagai and Oba) uses a static permittivity of 6.2.", "VASP then ran HSE06 on five of the defect's structures and on the perfect cell, with the atoms held. Those are the states that were stable in r²SCAN or might become so, and the hybrid hasn't tested any other charge. The valence-band top is the perfect cell's highest level, moved by r²SCAN's step from its k-point to the true top, and the gap of 3.5 eV is HSE06's by our DFT code.", "As the Fermi level rises through the gap, the defect's charge goes from +2 to +1, then 0, then −2. (+2/+1) lies 0.37 eV above the valence-band top and 3.16 eV below the conduction-band bottom. (+1/0) lies 0.43 eV above the valence-band top and 3.10 eV below the conduction-band bottom. (0/−2) lies 2.86 eV above the valence-band top and 0.67 eV below the conduction-band bottom. It takes more than one electron at once (negative U), and there the charge −1 lies 0.21 eV higher.", "Counting from the valence-band top, the study from r²SCAN's energies, in the same gap, has (+2/+1) at 0.12 eV; (+1/0) at 0.48 eV; (0/−2) at 2.77 eV.", "At a charge of −2, it has 8 Na at 2.68 Å. At a charge of 0, it has 1 S at 2.10 Å, and one S atom has moved 1.0 Å away from it. At a charge of +1, with one unpaired electron and 85% of the atoms' spin on two S, it has 1 S at 2.00 Å, and one S atom has moved 1.0 Å away from it. At a charge of +2, it has 2 S at 2.11 Å, and one S atom has moved 0.7 Å towards it.", "The charge +1 is stable by only 0.03 eV, which is within this method's error, so it may not be stable at all. In the study in r²SCAN, the last hole at a charge of +2 is bound hardly more deeply, if at all, than one that traps itself in the perfect crystal, which gains 0.32 eV with its self-interaction avoided. So it may belong or pass to the host, and that charge may not be stable. HSE06 often makes so wide a gap too narrow, by a few tenths of an eV or, in the widest, by over 2 eV, so levels may lie further from one edge or both than is given, and one just inside the true gap may be missed.", "The remaining notes are on the crystal's structure and ground state.", "Learned potentials relaxed some other structures of this formula and put them higher, and DFT didn't calculate them, so one may still be lower."], "on_the_method": {"known_error": "This sort of defect wasn't checked systematically, but donors' levels deeper than 0.1 eV were 0.3 eV from measured ones on average, and anion vacancies' 0.5 eV."}}, "run_times": {"this_property": ["Our DFT code, r²SCAN single point (3 atoms, 5×5×5 k-mesh): 5 s on 4 vCPUs (AMD EPYC).", "Our DFT code, HSE06 single point with band energies (3 atoms, 4×4×4 k-mesh, bands at 1 k-point): 8 s on 16 vCPUs (AMD EPYC).", "Our DFT code, r²SCAN single point with band energies (3 atoms, 7×7×7 k-mesh, bands at 4 k-points): 5 s on 4 vCPUs (AMD EPYC).", "Our DFT code, r²SCAN DFPT Γ-point phonons, permittivity and Born charges with their ground state (3 atoms, 5×5×5 k-mesh, further k-points of its own for the field's response): 16 s on 4 vCPUs (Intel Xeon).", "pydefect, finite-size charge corrections, 28 runs: 2 to 4 s each on 4 vCPUs, summing to 73 s.", "Its runs, timed or not, include those on the perfect crystal, and the semilocal search for the defect's structures."]}}